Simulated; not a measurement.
{"title": "ClF₃ breaking its Cl–F bond, on bare Mo(110)", "sort": "an etchant's dissociation", "process": "chemical etching, by neutral molecules or atoms in a vacuum, with no ions, light or solvent", "equation": "the surface + ClF₃(g) → Cl (on 3 Mo) + 3 F (each on 3 Mo)", "notation": "A star marks an atom that is bound to the rest of the solid, a dot a dangling bond, and (g) one molecule or atom in the gas.", "surface": "bare Mo(110).", "molecules": ["ClF₃, chlorine trifluoride"], "series": [{"series": "A molecule breaks one of its bonds on a bare surface (the surface: bare Mo(110))", "what_changes": "the etchant", "here": "ClF₃"}, {"series": "A molecule breaks one of its bonds on a bare surface (the etchant: ClF₃)", "what_changes": "the surface and its site", "here": "bare Mo(110)"}], "method": {"slab": "The slab was cut from the bulk crystal, with 4 atomic layers. The lowest 2 are held at the bulk's places. For this record DFT relaxed all but the 32 held atoms of the slab's 64 (Mo₆₄), in a periodic cell of 10.89 by 10.89 Å at 109° (1.12 nm²) that is 22.5 Å high.", "dft": "Plane-wave PAW DFT, with a cutoff of 570 eV (around which the plane waves fade out), a 3×3 mesh of k-points centred on Γ, Gaussian smearing of 0.2 eV and a dipole correction. Each gas is one molecule in a box, at the same cutoff. Structures were converged on r²SCAN+rVV10's own forces, to 0.03 eV/Å unless a doubt says otherwise, by our optimiser, in which a learned potential only chooses the next point. Each energy is then a single point with a search for lower electronic states, magnetic ones included. The values in rev-vdW-DF2 and RPBE are such single points on r²SCAN+rVV10's structures, and not those methods' own minima or saddles. RPBE has no dispersion term, so can put a state that dispersion binds, as it does a large adsorbed molecule, far too high.", "search": "Paths were searched with the potential PET-MAD (PET-MAD-S 1.6, learned from r²SCAN without spin), with D3(BJ) added. From 6 choices of reacting atoms it relaxed 80 poses with the bonds half made, tried to climb from 0 of them to saddles, and drove the bonds from 10 other starts, and found 10 paths, repeats included. The choices were of these sorts: with only F drawn to Mo; with F drawn to Mo and Cl to Mo. One of the lowest paths was then tried in DFT. A lower path, or another reaction altogether, may exist. Any barrier between the gas and the path's start wasn't searched for in DFT. Beside those counts, a second search from 20 new starts, with another learned potential, offered DFT no further path. The lowest product was sought from poses of the whole gas, and then by 867 relaxations in another learned potential, with the fragments set down at random sites or as in like cases' products. DFT relaxed 1 of the forms that those searches gave. The times that are listed leave out those searches' runs on the potentials.", "zero_point_terms": "They are harmonic, from the vibrations of 6 atoms at and around the reacting bonds, with all the others held.", "warnings": "The optimiser's points go through the program's interface for dynamics, which can warn of a trajectory's energy whenever the search jumps to an unrelated structure. A real change of electronic state at a given structure shows against its single point, and is then listed as a doubt."}, "known_errors": ["This sort of step hasn't been checked against measurements. Where 17 saddles from the same search were set against experiments, mostly for small molecules on silicon and metals, r²SCAN+rVV10's energy from the gas was off by 0.38 eV on average (70% of their mean size), and too low in 16. In a related check of 14 measured bonds of H, O, Cl and I atoms to metals, r²SCAN+rVV10 overbound by a mean 12% (28% in the four with a halogen), where RPBE erred by 5%.", "In a random 44 steps with a whole barrier, a harder search from another seed moved that by a mean 0.04 eV (3%), and lowered no highest saddle by over 0.05 eV, but in two it found only a barrier 0.3 or 0.5 eV (5 or 48%) higher. Of eight with a partial or stray path, it lowered one by 1.05 eV (75% of those barriers' mean). Of 11 with no barrier, it gave a saddle in one. ", "Energies are electronic ones, extrapolated to no smearing, with no zero-point, thermal or entropy terms and no spin–orbit coupling. They hold for this slab and coverage, and the slab's size wasn't varied for this case."], "doubts": ["Some of these results are doubtful; see the notes after them."], "reacting_bonds": {"mechanism_searched": "One Cl–F bond parts. The halves were drawn towards open atoms of the surface, but are free to end anywhere, or to part further.", "site_and_mechanism": "with F drawn to Mo and Cl to Mo", "bonds_to_break": ["F67–Cl65"], "pairs_that_the_search_drew_together": ["Mo49–F67", "Mo54–Cl65"]}, "outcome": "No barrier was found along this path. DFT followed it downhill to the reacted state. It starts 0.80 eV below the reactants apart, with the gas's nearest atom 3.2 Å from one of the surface's. The lowest product found with the same fragments as the path's end is another form of Cl (on 3 Mo) + 3 F (each on 3 Mo). A separate search gave no usable product with just one of the gas's bonds parted.", "values": [{"quantity": "barrier from the path's start to its end", "definition": "No saddle was found, in r²SCAN+rVV10. The other methods didn't test that.", "eV": {"r²SCAN+rVV10": 0.0}}, {"quantity": "reaction energy", "definition": "The energy of the path's end less that of the reactants apart. It's negative where the step releases energy. The product is the minimum in which this path ends, and may not be the lowest.", "eV": {"r²SCAN+rVV10": -13.61, "rev-vdW-DF2": -12.41, "RPBE": -11.05}, "agreement": "The slab's 2 methods with dispersion agree on the sign, and span 1.20 eV, or 9% of r²SCAN+rVV10's value. RPBE, without dispersion, has the same sign as r²SCAN+rVV10.", "zero_point_term_to_add_eV": {"r²SCAN+rVV10": -0.01}}, {"quantity": "reaction energy to the lowest product found", "definition": "The energy of splitting into the same fragments, to the lowest product of a separate search over sites and conformers, which a learned potential proposed and DFT relaxed. No path to that product was calculated. This case's series take this value. In it Cl65 is bonded to Mo51, Mo63 and Mo52; F66 is bonded to Mo57, Mo58 and Mo53; F67 is bonded to Mo49, Mo61 and Mo50; F68 is bonded to Mo53, Mo54 and Mo49.", "eV": {"r²SCAN+rVV10": -13.89, "rev-vdW-DF2": -12.71, "RPBE": -11.36}, "agreement": "The slab's 2 methods with dispersion agree on the sign, and span 1.18 eV, or 8% of r²SCAN+rVV10's value. RPBE, without dispersion, has the same sign as r²SCAN+rVV10."}], "states": {"about": "All of these are r²SCAN+rVV10's, unless a key names another method. An atom's number is its place in the cell, and a bonded neighbour is any atom within about 1.3 times the sum of the covalent radii, which at a saddle can be a mere contact. Energies count from the surface before the step, with any arriving gas far away. Where a molecule has no bound empty level, its LUMO is a state of its box. A d band's centre is taken from 10 eV below the Fermi level to 5 eV above. The dipole is the whole cell's, and is positive where its positive end is on top.", "in_order": [{"state": "the surface before the step", "is": "a minimum", "bonded_neighbours_Å": {"Mo49": "10 Mo at 2.65 to 3.15", "Mo54": "10 Mo at 2.65 to 3.14"}, "bader_charges_e": {"Mo49": -0.07, "Mo54": -0.07}, "work_function_eV": 4.74, "d_band_centres_from_the_fermi_level_eV": {"Mo49": -0.34, "Mo54": -0.34}, "dipole_e_Å": 0.08}, {"state": "the arriving gas", "is": "a molecule of ClF₃", "lengths_Å": {"F67–Cl65": 1.61}, "bonded_neighbours_Å": {"Cl65": "F67 1.61, F66 1.71, F68 1.71", "F67": "Cl65 1.61"}, "bader_charges_e": {"Cl65": 1.31, "F67": -0.37}, "homo_lumo_gap_eV": {"r²SCAN+rVV10": 3.45}}, {"state": "the path's start", "is": "no minimum, but the point from which DFT's free relaxation began, as the potential's search placed it", "energy_eV": -0.8, "lengths_Å": {"F67–Cl65": 2.29, "Mo49–F67": 3.16, "Mo54–Cl65": 4.26}}, {"state": "the path's end", "is": "a minimum", "energy_eV": -13.61, "lengths_Å": {"F67–Cl65": 5.22, "Mo49–F67": 2.13, "Mo54–Cl65": 2.59}, "bonded_neighbours_Å": {"Mo49": "F67 2.13, F68 2.24, 10 Mo at 2.64 to 3.23", "Mo54": "F68 2.33, Cl65 2.59, 10 Mo at 2.65 to 3.23", "Cl65": "Mo58 2.46, Mo54 2.59, Mo59 2.61", "F67": "Mo49 2.13, Mo50 2.26, Mo61 2.28"}, "bader_charges_e": {"Mo49": 0.38, "Mo54": 0.3, "Cl65": -0.61, "F67": -0.74, "sum over the atoms from the gas": -2.83}, "work_function_eV": 4.71, "dipole_e_Å": 0.07, "other_bonds_since_the_reactants": "Mo49–F68, Mo50–F67, Mo53–F68, Mo54–F68, Mo55–F66, Mo58–Cl65, Mo59–Cl65, Mo59–F66 and 2 more formed, and Cl65–F66 and Cl65–F68 parted"}]}, "structures": {"about": "Positions in Å of the reacting groups and the atoms that hold them, with the vacuum along +z. The minima and saddles are r²SCAN+rVV10's. The slab is periodic in its plane, so two bonded atoms may be printed a cell apart.", "the path's start": "Mo49 3.65 5.16 12.73; Mo50 2.73 7.71 12.63; Mo53 6.36 5.14 12.61; Mo54 5.46 7.72 12.62; Mo55 4.54 10.28 12.60; Mo58 8.18 7.71 12.60; Mo59 7.27 10.28 12.59; Mo60 6.35 12.84 12.59; Mo61 0.91 5.13 12.60; Cl65 5.21 7.48 16.87; F66 4.01 8.80 16.61; F67 3.90 5.95 15.78; F68 6.45 6.26 17.16", "the path's end": "Mo49 3.64 5.07 12.64; Mo50 2.66 7.80 12.63; Mo53 6.40 5.09 12.58; Mo54 5.36 7.81 12.65; Mo55 4.44 10.30 12.63; Mo58 8.23 7.66 12.60; Mo59 7.30 10.26 12.67; Mo60 6.34 12.89 12.61; Mo61 0.88 5.14 12.61; Cl65 6.98 8.49 14.55; F66 5.92 11.24 14.04; F67 2.39 6.06 14.06; F68 5.15 5.96 14.05"}, "notes_on_the_results": {"doubts": ["By the path's end, Cl65–F66 and Cl65–F68 parted too. The search didn't ask for that, and the energies include it.", "The program warned of the electronic state or energy of the path's start (density in vacuum)."]}, "run_times": ["search for the step's paths with the learned potential PET-MAD and D3(BJ) (68 atoms): 400 s on 16 vCPUs (AMD EPYC).", "starts for a second search with the learned potential PET-MAD and D3(BJ) (68 atoms): 267 s on 8 vCPUs (AMD EPYC).", "searches for saddles and their ends with a learned potential, and not DFT (68 atoms): 3 s on one shared H100.", "r²SCAN+rVV10 relaxation, with the learned potential PET-MAD choosing the steps, 2 runs (64 to 68 atoms): 165 to 258 s each on 16 vCPUs (AMD EPYC, AMD EPYC 9755).", "r²SCAN+rVV10 single point, with a search for lower electronic states, 6 runs (64 to 68 atoms): 467 to 1,125 s each on 16 vCPUs (AMD EPYC, AMD EPYC 9755).", "r²SCAN+rVV10 relaxation of a molecule in the DFT code, with the learned potential PET-MAD choosing the steps (4 atoms): 16 s on 8 vCPUs (AMD EPYC).", "r²SCAN+rVV10 single point of a molecule in the DFT code, with a search for lower electronic states (4 atoms): 16 s on 8 vCPUs (AMD EPYC).", "r²SCAN+rVV10 search for saddles and their ends in the DFT code, with the learned potential PET-MAD choosing the steps, 2 runs (68 atoms): 1,576 to 3,147 s each on 16 vCPUs (AMD EPYC).", "rev-vdW-DF2 single point, with a search for lower electronic states, 3 runs (64 to 68 atoms): 300 to 945 s each on 16 vCPUs (AMD EPYC, Intel Xeon Platinum 8488C).", "RPBE single point, with a search for lower electronic states, 3 runs (64 to 68 atoms): 261 to 469 s each on 16 vCPUs (AMD EPYC, Intel Xeon 6975P-C).", "rev-vdW-DF2 single point of a molecule in the DFT code, with a search for lower electronic states (4 atoms): 15 s on 8 vCPUs (AMD EPYC).", "RPBE single point of a molecule in the DFT code, with a search for lower electronic states (4 atoms): 6 s on 8 vCPUs (AMD EPYC).", "r²SCAN+rVV10 force constants by finite differences in the DFT code, 2 runs (64 to 68 atoms): 296 to 1,373 s each on 16 vCPUs (AMD EPYC, Intel Xeon).", "r²SCAN+rVV10 force constants by finite differences in the DFT code (4 atoms): 137 s on 8 vCPUs (Intel Xeon)."]}